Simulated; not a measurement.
{"formula": "Sb3AsS6", "space_group": "Pmc2_1", "property": "infrared spectrum", "method": {"name": "r²SCAN+rVV10, from the harmonic vibrations at Γ and the Born charges, with the response to a field in r²SCAN", "program": "dft", "known_error": "In our tests of r²SCAN on 200 measured infrared and Raman lines of 41 crystals, half of the frequencies were within 1.6% and nine in ten within 7%, soft ones worst, but no intensity was compared with a measurement."}, "notes": ["By symmetry, the optical modes are 10A2, seen in Raman spectra alone; and 19A1 + 9B1 + 19B2, seen in both Raman and infrared spectra.", "Only a few kinds of bond are examined in naming a mode's motion, so it may also stretch others.", "The lines are at their harmonic, transverse frequencies. Stability away from Γ wasn't calculated. Intensities are areas, averaged over directions and for a mole of the formula as it's written. A relative one has the largest as 100, and is null where symmetry forbids the line. Brackets give the direction of the field that is absorbed. Only the main shares of the kinetic energy are given.", "The values leave out spin–orbit coupling.", "The remaining notes are on the crystal's structure and ground state.", "Without spin–orbit coupling, a narrow gap in r²SCAN+rVV10 of a compound of Sb, Te, Hg or Tl can be too wide as well as too narrow."], "structure": {"cell": {"a": 3.766, "b": 11.061, "c": 11.528}, "sites": [["Sb", "2a", 0, 0.0827, 0], ["Sb", "2a", 0, 0.2861, 0.3198], ["Sb", "2b", 0.5, 0.2232, 0.6129], ["As", "2b", 0.5, 0.4296, 0.9162], ["S", "2a", 0, 0.0628, 0.6706], ["S", "2a", 0, 0.3148, 0.8452], ["S", "2a", 0, 0.3834, 0.512], ["S", "2b", 0.5, 0.1324, 0.4167], ["S", "2b", 0.5, 0.1965, 0.0947], ["S", "2b", 0.5, 0.4495, 0.257]], "relaxed_in": "r²SCAN+rVV10", "starting_structure": "a calculated one from the Materials Project"}, "values": {"infrared_active_lines": 47, "strongest_line_cm-1": 100, "its_intensity_km_per_mol": 3057, "total_intensity_km_per_mol": 7768, "highest_polar_longitudinal_frequency_cm-1": 371, "lines": [{"frequency_cm-1": 27, "symmetry": "A2", "relative_intensity": null, "raman_active": true, "kinetic_energy": "Sb 74%, S 16%"}, {"frequency_cm-1": 35, "symmetry": "A1 (∥ c)", "relative_intensity": 0, "raman_active": true, "kinetic_energy": "Sb 64%, S 29%"}, {"frequency_cm-1": 42, "symmetry": "B1 (∥ a)", "relative_intensity": 12, "raman_active": true, "kinetic_energy": "Sb 90%"}, {"frequency_cm-1": 44, "symmetry": "B2 (∥ b)", "relative_intensity": 3, "raman_active": true, "kinetic_energy": "Sb 73%, S 25%"}, {"frequency_cm-1": 46, "symmetry": "A2", "relative_intensity": null, "raman_active": true, "kinetic_energy": "Sb 97%"}, {"frequency_cm-1": 50, "symmetry": "B2 (∥ b)", "relative_intensity": 2, "raman_active": true, "kinetic_energy": "Sb 69%, S 17%"}, {"frequency_cm-1": 50, "symmetry": "B1 (∥ a)", "relative_intensity": 21, "raman_active": true, "kinetic_energy": "Sb 87%"}, {"frequency_cm-1": 51, "symmetry": "A1 (∥ c)", "relative_intensity": 0, "raman_active": true, "kinetic_energy": "Sb 66%, S 20%"}, {"frequency_cm-1": 56, "symmetry": "A2", "relative_intensity": null, "raman_active": true, "kinetic_energy": "Sb 83%"}, {"frequency_cm-1": 59, "symmetry": "A2", "relative_intensity": null, "raman_active": true, "kinetic_energy": "As 79%"}, {"frequency_cm-1": 61, "symmetry": "B1 (∥ a)", "relative_intensity": 0, "raman_active": true, "kinetic_energy": "As 74%, Sb 20%"}, {"frequency_cm-1": 66, "symmetry": "B2 (∥ b)", "relative_intensity": 0, "raman_active": true, "kinetic_energy": "S 38%, As 35%, Sb 27%"}, {"frequency_cm-1": 73, "symmetry": "A1 (∥ c)", "relative_intensity": 0, "raman_active": true, "kinetic_energy": "Sb 82%, S 18%"}, {"frequency_cm-1": 78, "symmetry": "A1 (∥ c)", "relative_intensity": 0, "raman_active": true, "kinetic_energy": "As 43%, S 31%, Sb 26%"}, {"frequency_cm-1": 89, "symmetry": "A1 (∥ c)", "relative_intensity": 0, "raman_active": true, "kinetic_energy": "Sb 56%, S 27%, As 17%"}, {"frequency_cm-1": 89, "symmetry": "B2 (∥ b)", "relative_intensity": 0, "raman_active": true, "kinetic_energy": "Sb 61%, S 25%"}, {"frequency_cm-1": 96, "symmetry": "B2 (∥ b)", "relative_intensity": 17, "raman_active": true, "kinetic_energy": "Sb 67%, S 28%"}, {"frequency_cm-1": 100, "symmetry": "B1 (∥ a)", "relative_intensity": 100, "raman_active": true, "kinetic_energy": "S 68%, Sb 28%"}, {"frequency_cm-1": 111, "symmetry": "A1 (∥ c)", "relative_intensity": 0, "raman_active": true, "kinetic_energy": "Sb 51%, S 26%, As 23%"}, {"frequency_cm-1": 116, "symmetry": "A2", "relative_intensity": null, "raman_active": true, "kinetic_energy": "S 83%"}, {"frequency_cm-1": 122, "symmetry": "B2 (∥ b)", "relative_intensity": 6, "raman_active": true, "kinetic_energy": "S 41%, Sb 38%, As 21%"}, {"frequency_cm-1": 127, "symmetry": "B2 (∥ b)", "relative_intensity": 2, "raman_active": true, "kinetic_energy": "Sb 70%, S 24%"}, {"frequency_cm-1": 127, "symmetry": "A1 (∥ c)", "relative_intensity": 0, "raman_active": true, "kinetic_energy": "Sb 49%, S 49%"}, {"frequency_cm-1": 129, "symmetry": "B2 (∥ b)", "relative_intensity": 5, "raman_active": true, "kinetic_energy": "S 43%, As 29%, Sb 28%"}, {"frequency_cm-1": 136, "symmetry": "A1 (∥ c)", "relative_intensity": 0, "raman_active": true, "kinetic_energy": "S 45%, Sb 34%, As 21%"}, {"frequency_cm-1": 159, "symmetry": "B2 (∥ b)", "relative_intensity": 0, "raman_active": true, "kinetic_energy": "S 91%"}, {"frequency_cm-1": 162, "symmetry": "A1 (∥ c)", "relative_intensity": 0, "raman_active": true, "kinetic_energy": "S 87%"}, {"frequency_cm-1": 177, "symmetry": "A2", "relative_intensity": null, "raman_active": true, "kinetic_energy": "S 95%", "motion": "stretches As–S"}, {"frequency_cm-1": 183, "symmetry": "B1 (∥ a)", "relative_intensity": 0, "raman_active": true, "kinetic_energy": "S 95%", "motion": "stretches As–S"}, {"frequency_cm-1": 191, "symmetry": "A1 (∥ c)", "relative_intensity": 0, "raman_active": true, "kinetic_energy": "S 94%"}, {"frequency_cm-1": 193, "symmetry": "B2 (∥ b)", "relative_intensity": 7, "raman_active": true, "kinetic_energy": "S 94%"}, {"frequency_cm-1": 195, "symmetry": "B1 (∥ a)", "relative_intensity": 2, "raman_active": true, "kinetic_energy": "S 98%"}, {"frequency_cm-1": 197, "symmetry": "A2", "relative_intensity": null, "raman_active": true, "kinetic_energy": "S 99%"}, {"frequency_cm-1": 210, "symmetry": "B1 (∥ a)", "relative_intensity": 3, "raman_active": true, "kinetic_energy": "S 98%"}, {"frequency_cm-1": 210, "symmetry": "A2", "relative_intensity": null, "raman_active": true, "kinetic_energy": "S 97%"}, {"frequency_cm-1": 212, "symmetry": "A2", "relative_intensity": null, "raman_active": true, "kinetic_energy": "S 98%"}, {"frequency_cm-1": 213, "symmetry": "B1 (∥ a)", "relative_intensity": 0, "raman_active": true, "kinetic_energy": "S 98%"}, {"frequency_cm-1": 219, "symmetry": "A1 (∥ c)", "relative_intensity": 5, "raman_active": true, "kinetic_energy": "S 85%"}, {"frequency_cm-1": 221, "symmetry": "B2 (∥ b)", "relative_intensity": 18, "raman_active": true, "kinetic_energy": "S 87%"}, {"frequency_cm-1": 248, "symmetry": "A1 (∥ c)", "relative_intensity": 6, "raman_active": true, "kinetic_energy": "S 83%"}, {"frequency_cm-1": 248, "symmetry": "A2", "relative_intensity": null, "raman_active": true, "kinetic_energy": "S 88%"}, {"frequency_cm-1": 248, "symmetry": "B1 (∥ a)", "relative_intensity": 8, "raman_active": true, "kinetic_energy": "S 88%"}, {"frequency_cm-1": 252, "symmetry": "B2 (∥ b)", "relative_intensity": 11, "raman_active": true, "kinetic_energy": "S 82%"}, {"frequency_cm-1": 260, "symmetry": "A1 (∥ c)", "relative_intensity": 0, "raman_active": true, "kinetic_energy": "S 86%"}, {"frequency_cm-1": 261, "symmetry": "B2 (∥ b)", "relative_intensity": 3, "raman_active": true, "kinetic_energy": "S 86%"}, {"frequency_cm-1": 276, "symmetry": "B2 (∥ b)", "relative_intensity": 8, "raman_active": true, "kinetic_energy": "S 83%"}, {"frequency_cm-1": 279, "symmetry": "A1 (∥ c)", "relative_intensity": 0, "raman_active": true, "kinetic_energy": "S 88%"}, {"frequency_cm-1": 295, "symmetry": "A1 (∥ c)", "relative_intensity": 0, "raman_active": true, "kinetic_energy": "S 78%"}, {"frequency_cm-1": 308, "symmetry": "B2 (∥ b)", "relative_intensity": 0, "raman_active": true, "kinetic_energy": "S 85%"}, {"frequency_cm-1": 314, "symmetry": "A1 (∥ c)", "relative_intensity": 0, "raman_active": true, "kinetic_energy": "S 83%"}, {"frequency_cm-1": 315, "symmetry": "B2 (∥ b)", "relative_intensity": 2, "raman_active": true, "kinetic_energy": "S 78%"}, {"frequency_cm-1": 317, "symmetry": "B2 (∥ b)", "relative_intensity": 0, "raman_active": true, "kinetic_energy": "S 85%"}, {"frequency_cm-1": 324, "symmetry": "A1 (∥ c)", "relative_intensity": 5, "raman_active": true, "kinetic_energy": "S 80%, Sb 17%"}, {"frequency_cm-1": 326, "symmetry": "A1 (∥ c)", "relative_intensity": 0, "raman_active": true, "kinetic_energy": "S 84%, Sb 16%"}, {"frequency_cm-1": 329, "symmetry": "B2 (∥ b)", "relative_intensity": 0, "raman_active": true, "kinetic_energy": "S 81%"}, {"frequency_cm-1": 360, "symmetry": "A1 (∥ c)", "relative_intensity": 3, "raman_active": true, "kinetic_energy": "S 76%, As 21%", "motion": "stretches As–S"}, {"frequency_cm-1": 368, "symmetry": "B2 (∥ b)", "relative_intensity": 2, "raman_active": true, "kinetic_energy": "S 76%, As 18%", "motion": "stretches As–S"}]}, "ground_state": {"method": "r²SCAN+rVV10", "program": "dft", "energy_above_hull_meV_per_atom": 20, "magnetic_order": "none"}, "notes_on_the_results": {"notes": ["The Born charges, as means over directions and each element's atoms, are 4.40 for Sb, 3.79 for As and −2.83 for S. A line's dipole needn't follow from the mean Born charges, since their principal values run from 1.68 to 6.70 for Sb, from 0.89 to 6.28 for As and from −5.60 to −0.79 for S."]}, "run_times": {"this_property": ["r²SCAN+rVV10 finite-difference Γ-point phonons with their ground state, 2 runs (20 atoms): 6.5 min (48 k-points) and 19 min (216 k-points) on 16 vCPUs (AMD EPYC).", "r²SCAN DFPT permittivity and Born charges with their ground state (20 atoms, 48 k-points, further k-points of its own for the field's response): 6 s on one H100 GPU.", "Together these used 6.8 vCPU-hours and 6 s of an H100."]}}